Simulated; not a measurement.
{"formula": "Bi2CuF12", "space_group": "P-1", "property": "lattice thermal conductivity", "of": {"temperature_K": 600}, "method": {"name": "the phonons' Boltzmann equation with three-phonon, four-phonon and isotope scattering but none by spins, and wave-like tunnelling between branches, on forces from r²SCAN+rVV10", "program": "The DFT code, phono3py 4.13 and FourPhonon 1.3, with our own scripts for the force constants", "known_error": "In our tests near 300 K, some in PBEsol, crystals that were too anharmonic for this method or had imaginary modes came out at 0.3 to 4 times the measured value."}, "notes": ["The crystal is taken as perfectly ordered, and any mixing of its elements on one kind of site, as in a solid solution, would usually lower the conductivity, and greatly if their masses differ widely.", "The forces are those of the ferromagnetic state that was calculated, at 0 K. Heat that the spins carry is left out, and so is their scattering of phonons. That scattering would lower the lattice's part, above all where the spins are disordered. In our test at 300 K, MnF₂, MnO and MnTe, and NiO and Fe₂O₃ with a U, came out at 0.7 to 1.4 times their measured conductivities, but Cr₂O₃ at 3.4 times.", "Wavevectors q are in the reciprocal axes of the conventional cell.", "The vibrations are calculated without spin–orbit coupling, which can shift them with such heavy atoms.", "The remaining notes are on the crystal's structure and ground state.", "Without a U, the gap in r²SCAN+rVV10 of a compound with moments on an open d shell can be several times too narrow.", "r²SCAN+rVV10 can choose the wrong magnetic order, or give one to a crystal that really has none."], "caution": "Some of these results are doubtful; see the notes after them.", "values": {"conductivity_W_per_m_K": null}, "structure": {"cell": {"a": 4.984, "b": 5.402, "c": 8.594, "alpha": 75.24, "beta": 88.64, "gamma": 63.22}, "sites": [["Bi", "2i", 0.2174, 0.5189, 0.7236], ["Cu", "1a", 0, 0, 0], ["F", "2i", 0.1875, 0.2459, 0.9407], ["F", "2i", 0.183, 0.2491, 0.6174], ["F", "2i", 0.2208, 0.2427, 0.2804], ["F", "2i", 0.2576, 0.7512, 0.8755], ["F", "2i", 0.3017, 0.7588, 0.535], ["F", "2i", 0.3368, 0.7305, 0.2023]], "relaxed_in": "r²SCAN+rVV10", "starting_structure": "a guess, made by putting other elements into another crystal's structure, and relaxing or resizing it with learned potentials"}, "ground_state": {"method": "r²SCAN+rVV10", "program": "dft", "energy_above_hull_meV_per_atom": 13, "magnetic_order": "ferromagnetic", "kind_of_order_is_decided_in_this_method": false}, "notes_on_the_results": {"notes": ["The conductivity isn't settled, since at 600 K the calculated widths of its phonons are on average 10.6% of their frequencies, and we trust this perturbation theory only up to 8%. Without four-phonon scattering, whose calculated rates are unsure once they are so high, the mean width would be 6.6%. The fitted force constants give no imaginary phonon.", "Much of the heat would pass by tunnelling between modes, which this method overestimates in a crystal of weakly bound layers, chains or molecules. The solution itself came to 0.90 W/(m K), as a mean over directions. That and the figures below may be far off, and count as no values. In our tests, crystals that were too anharmonic mostly came out at 0.4 to 0.9 times their measured conductivities, but CuI at 4 times. The force constants were fitted to the forces in 142 randomly displaced supercells, with Born charges found by perturbation theory with PBEsol+U, on the crystal as relaxed in that, with a U of 7 eV on Cu.", "By direction, the solution came to 0.90 W/(m K) along a, 1.14 along b and 0.80 along c, and its principal values are 0.73, 0.85 and 1.14. The lowest lies 29° from the normal to a and b. The lowest isn't settled, since much of it is tunnelling between modes, which this method overestimates across weakly bound layers or chains.", "The heat capacity is 2.98 MJ/(m³ K). In displacements as large as classical thermal motion's, the cubic forces are 29% of the harmonic ones. The strongest bonds set that figure, which says little of a loosely held atom. Over all the modes, most of which carry little heat, the phonons' widths are on average 10.6% of their frequencies, and would be 6.6% without four-phonon scattering. Four-phonon collisions make 22% of the scattering of those that carry the heat.", "Half of the heat is carried by phonons below 36 cm⁻¹, and nine tenths below 152, in a spectrum that reaches 608 and whose widest gap runs from 525 to 570. Half is carried by free paths of over 4.4 nm, in modes that hold 0.99% of the heat capacity. Half is carried by phonons that are faster than 1.7 km/s, and half by those that live longer than 2.5 ps. These medians follow whichever modes still carry the heat, so more scattering can raise them.", "By frequency, in steps of 25 cm⁻¹ from zero, the shares of the heat are 29, 40, 14, 2, 2, 2, 2, 2 and 2%, with 4% above 225. By branch, counted from the lowest at each wavevector, the first 6 carry 27, 27, 23, 3, 2 and 2%, and the other 39 together 15%.", "These are the 8 modes with the largest shares of the heat on this mesh of 495 wavevectors, each with its number of equivalent wavevectors, its frequency, speed and lifetime, and their joint share: branch 3 at q = (0, 1/9, 0), ×2, 27 cm⁻¹, 3.4 km/s, 9.1 ps, 3.1%; branch 3 at q = (1/11, 1/9, 0), ×2, 24 cm⁻¹, 3.0 km/s, 7.0 ps, 2.0%; branch 1 at q = (1/11, 1/9, 0), ×2, 14 cm⁻¹, 1.9 km/s, 15 ps, 1.7%; branch 3 at q = (1/11, 0, 0), ×2, 19 cm⁻¹, 2.8 km/s, 7.5 ps, 1.6%; branch 2 at q = (1/11, 1/9, 0), ×2, 17 cm⁻¹, 2.2 km/s, 10 ps, 1.6%; branch 2 at q = (1/11, 0, 0), ×2, 11 cm⁻¹, 1.7 km/s, 16 ps, 1.3%; branch 1 at q = (0, 0, 1/5), ×2, 14 cm⁻¹, 1.9 km/s, 9.9 ps, 1.3%; branch 2 at q = (0, 1/9, 0), ×2, 14 cm⁻¹, 2.1 km/s, 9.7 ps, 1.3%. The modes nearest Γ also stand for the longer waves that the mesh misses, so their shares, and those of the lowest frequencies, depend on the mesh. The four-phonon rates are sampled at random, so the lifetime and share of a mode that is scattered mostly that way can be far off.", "It would be 20% higher without four-phonon scattering, the same with one isotope of each element, and the same by relaxation times, which treat every collision as resisting the flow. Tunnelling between modes gives 46% of it, or 0.42 W/(m K), which is left out of the shares of the heat above. Our own correction for the longest sound waves, which phono3py's mesh samples poorly, gives 7% of the conductivity. In grains of 100 nm, whose walls scatter every phonon, it is 0.87 W/(m K), or 97% as much. That includes 0.42 W/(m K) of tunnelling, which was calculated again with the walls' scattering added to the modes' widths. Of the heat in those grains, tunnelling aside, half is carried below 37 cm⁻¹ and nine tenths below 160, and the lowest three branches carry 75%. Tunnelling isn't calculated again for the mean values without four-phonon scattering and with one isotope of each element, but is held at 0.42 W/(m K).", "By the fitted force constants, the lowest optical mode at Γ is 60 cm⁻¹, with 69% of its kinetic energy on Bi and 31% on F; and the lowest mode of the waves that double the cell, at q = (0, 0, 1/2), is 27 cm⁻¹, with 62% of its kinetic energy on Bi, 28% on F and 11% on Cu. Under 40 cm⁻¹ the fit can be off by tens of cm⁻¹, and can hide a weak instability. A mode can be low because its atoms are heavy, so these shares needn't show which atom is held most loosely.", "At 600 K its phonons are strongly damped. Heat then also shifts their frequencies, which is left out, and can change the value by a third or more.", "A separate calculation of its harmonic spectrum, by frozen waves, found no imaginary mode at its own wavevectors.", "The remaining notes are on the crystal's structure and ground state.", "The magnetic order is undecided, since the lowest states are too close to rank with confidence."]}, "run_times": {"this_property": ["Drawing of randomly displaced supercells: 4 s on 4 vCPUs (Intel Xeon).", "r²SCAN+rVV10 single point, 146 runs (spin-polarised): from 14 s (45 atoms, 2×2×2 k-mesh) to 97 s (75 atoms, 18 k-points) on 16 vCPUs (Intel Xeon), summing to 82 min.", "PBEsol+U single point, 4 runs (15 atoms, spin-polarised): from 13 s (24 k-points, light settings) to 27 s (60 k-points) on 4 vCPUs (Intel Xeon), summing to 70 s.", "PBEsol+U search for the lowest filling of the orbitals, 2 runs (15 atoms, 18 k-points, spin-polarised, light settings): 18 to 56 s each on 4 vCPUs (Intel Xeon).", "PBEsol+U relaxation, 3 runs (15 atoms, spin-polarised): from 8 s (48 k-points, 2 steps) to 24 s (60 k-points, 10 steps) on 16 vCPUs (Intel Xeon), summing to 52 s.", "PBEsol+U single point with band energies, 2 runs (15 atoms, 196 k-points, spin-polarised): 15 s (bands at 14 k-points) and 23 s (bands at 132 k-points) on 16 vCPUs (Intel Xeon).", "PBEsol+U DFPT permittivity and Born charges with their ground state (15 atoms, 80 k-points, further k-points of its own for the field's response, spin-polarised): 84 s on 16 vCPUs (Intel Xeon).", "phono3py and FourPhonon, phonon Boltzmann transport with three-phonon scattering and randomly sampled four-phonon processes, after a fit of force constants to given forces (15 atoms, 495 three-phonon q-points): 8.1 min on 16 vCPUs (AMD EPYC).", "Together these used 25 vCPU-hours."]}}